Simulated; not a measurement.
{"formula": "CoF2", "space_group": "Pa-3", "property": "dielectric response", "method": {"name": "r²SCAN+U (U = 2.3 eV on Co) finite displacements for the vibrations and the Born charges, by forces and Berry phases, and HSE06 perturbation theory for the electronic permittivity, at 0 K, in its magnetic order and averaged over that order's domains", "program": "dft", "known_error": "In our tests of this method on magnetic insulators in which HSE06 gave a value, most of them with a U, the electronic permittivity was typically 5% from the measured one (12 crystals, whose mean errors reached 10%), and the static one typically 7% (15, many measured at room temperature, whose mean errors reached 21%)."}, "notes": ["Perturbation theory here doesn't take r²SCAN with spin, so the electronic permittivity is HSE06's, on the same structure.", "The indices and the reflectance, at normal incidence, hold well below the gap and above the vibrations, and the polarisability is by Clausius and Mossotti's relation.", "Tensors have x along a and y in the plane of a and b, and a Born tensor is that of the atom at its site's listed position, with a row for each direction of the field.", "The listed frequencies are harmonic, at Γ and transverse, with each degenerate set given once. Stability away from Γ wasn't calculated.", "The remaining notes are on the crystal's structure and ground state.", "In our tests on five chlorides and bromides, the gap in r²SCAN with a U was up to 1.5 eV too narrow. We have tested no fluoride, whose gap may be several eV too narrow.", "r²SCAN+U can choose the wrong magnetic order, or give one to a crystal that really has none."], "caution": "The crystal's structure or ground state is in some doubt; see the notes after the results.", "values": {"static_permittivity": 9.66, "electronic_permittivity": 2.55, "ionic_permittivity": 7.11, "refractive_index": 1.6, "principal_refractive_indices": [1.597, 1.597, 1.597], "birefringence": 0.0, "reflectance_below_the_gap": 0.053, "electronic_polarisability_Å3_per_formula_unit": 2.62, "static_permittivity_tensor": [[9.66, 0, 0], [0, 9.66, 0], [0, 0, 9.66]], "electronic_permittivity_tensor": [[2.55, 0, 0], [0, 2.55, 0], [0, 0, 2.55]], "born_charges_e": [{"site": "Co", "mean": 2.3, "tensor": [[2.3, -0.1, -0.07], [-0.07, 2.3, -0.1], [-0.1, -0.07, 2.3]]}, {"site": "F", "mean": -1.15, "tensor": [[-1.15, 0.18, 0.23], [0.23, -1.15, 0.18], [0.18, 0.23, -1.15]]}], "infrared_active_frequencies_cm-1": [81, 215, 289, 333, 416], "permittivity_that_each_adds": [3.92, 0.52, 0.13, 2.2, 0.33], "other_optical_frequencies_cm-1": [126, 164, 182, 203, 270, 270, 341, 417, 449], "highest_polar_longitudinal_frequency_cm-1": 511}, "measured": ["Measured on CoF2 (rutile, P42/mnm): electronic permittivity 2.25 (single crystal, in the basal plane, 300 K, infrared reflectivity).", "Measured on CoF2 (P42/mnm): refractive index 1.547 (at 589 nm, greatest principal value).", "Measured on CoF2 (P42/mnm): refractive index 1.524 (at 589 nm, middle principal value).", "Measured on CoF2 (rutile, P42/mnm): static permittivity 5.79 (single crystal, in the basal plane, 300 K, infrared reflectivity).", "Measured on CoF2 (rutile, P42/mnm): static permittivity 4.91 (single crystal, along c, 300 K, infrared reflectivity)."], "structure": {"cell": {"a": 5.052}, "sites": [["Co", "4a", 0, 0, 0], ["F", "8c", 0.3342, 0.3342, 0.3342]], "relaxed_in": "r²SCAN+U (U = 2.3 eV on Co)", "starting_structure": "a calculated one from the Materials Cloud three-dimensional crystals database, as copied in the data set Massive Atomic Diversity"}, "ground_state": {"method": "r²SCAN+U", "program": "dft", "energy_above_hull_meV_per_atom": 25, "magnetic_order": "antiferromagnetic"}, "notes_on_the_results": {"notes": ["Of the 7.11 that the ions add to the mean permittivity, 3.92 comes from the vibration at 81 cm⁻¹ (kinetic energy 54% Co and 46% F) and 2.20 from that at 333 cm⁻¹ (66% F and 34% Co). The polar vibrations' mean frequency, weighted by what each adds and taken over inverse squares, is 106 cm⁻¹.", "The lowest optical vibration's kinetic energy is 54% Co and 46% F, and the highest one's 100% F.", "The structure's symmetry forbids piezoelectricity.", "For comparison, the crystal was relaxed again and calculated wholly in PBEsol, with a U of 3.32 eV on Co. Its volume there is 0.7% smaller. Its gap on the k-mesh is then 3.31 eV. That gives a mean electronic permittivity of 2.97 and a static one of 9.95, with the lowest vibration at 82 cm⁻¹. That relaxation, and any run in PBEsol with phonons or Berry phases, count in this record's times, but not in its values.", "The remaining notes are on the crystal's structure and ground state.", "The crystal lies 25 meV per atom above another structure of this formula, a measured one (COD 2103614) in space group P4_2/mnm."]}, "run_times": {"this_property": ["r²SCAN+U finite-difference Γ-point phonons with their ground state (12 atoms, 5×5×5 k-mesh, spin-polarised): 11 min on 16 vCPUs (AMD EPYC).", "r²SCAN+U single point with Berry-phase polarisation (12 atoms, 5×5×5 k-mesh, spin-polarised): 76 s on 4 vCPUs (AMD EPYC).", "r²SCAN+U single point with Berry-phase polarisation, 9 runs (12 atoms, 5×5×5 k-mesh, spin-polarised): 40 to 64 s each on 16 vCPUs (AMD EPYC), summing to 8.6 min.", "HSE06 single point (12 atoms, 3×3×3 k-mesh, spin-polarised): 84 s on 16 vCPUs (AMD EPYC).", "HSE06 DFPT permittivity and Born charges with their ground state (12 atoms, 3×3×3 k-mesh, spin-polarised): 5.4 min on 16 vCPUs (AMD EPYC).", "PBEsol+U single point, 5 runs (12 atoms, spin-polarised): from 8 s (36 k-points, light settings) to 33 s (288 k-points) on 4 vCPUs (AMD EPYC), summing to 89 s.", "PBEsol+U search for the lowest filling of the orbitals, 2 runs (12 atoms, 3×3×3 k-mesh, spin-polarised, light settings): 8 to 54 s each on 4 vCPUs (AMD EPYC).", "PBEsol+U relaxation (12 atoms, 5×5×5 k-mesh, spin-polarised, 5 steps): 12 s on 16 vCPUs (AMD EPYC).", "PBEsol+U single point with band energies, 2 runs (12 atoms, 288 k-points, spin-polarised): 11 s (bands at 25 k-points) and 15 s (bands at 167 k-points) on 16 vCPUs (AMD EPYC).", "PBEsol+U DFPT Γ-point phonons, permittivity and Born charges with their ground state (12 atoms, 96 k-points, spin-polarised): 4.7 min on 16 vCPUs (AMD EPYC).", "Together these used 8.6 vCPU-hours."]}}